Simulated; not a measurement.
{"formula": "CaPt8P2", "space_group": "C2/m", "property": "electric field gradients and quadrupole couplings", "method": {"name": "r²SCAN", "program": "dft", "known_error": "In our tests on 74 crystals, 83 quadrupole couplings of various elements lay typically 10% from the measured ones, and within 25% four times in five, though small ones can be far off."}, "notes": ["The gradients are for atoms at rest. Vzz is the tensor's principal value of largest size. A coupling is the size of eQVzz/h, for the isotope's tabulated quadrupole moment Q (Stone, IAEA, INDC(NDS)-0833, 2021). A site's number counts its element's sites in the structure's order.", "Spin–orbit coupling is left out, which can move the gradients at and beside Pt. In our tests it moved some heavy elements' by next to nothing, and Bi's in Bi₂Se₃ by over half."], "caution": "Some of these results are doubtful; see the notes after them.", "values": {"sites": {"Ca": {"Vzz_1e21_V_per_m2": -1.74, "asymmetry": 0.72, "Vzz_axis": "towards a neighbouring Pt", "isotope": "43Ca", "quadrupole_coupling_size_MHz": 1.71, "highest_NQR_line_MHz": 0.347}, "Pt1": {"Vzz_1e21_V_per_m2": null}, "Pt2": {"Vzz_1e21_V_per_m2": null}, "Pt3": {"Vzz_1e21_V_per_m2": null}, "Pt4": {"Vzz_1e21_V_per_m2": null}, "P": {"Vzz_1e21_V_per_m2": -2.96, "asymmetry": 0.84}}}, "structure": {"cell": {"a": 11.876, "b": 4.03, "c": 9.276, "beta": 126.85}, "sites": [["Ca", "2a", 0, 0, 0], ["Pt", "4i", 0.0255, 0, 0.3702], ["Pt", "4i", 0.2693, 0, 0.9116], ["Pt", "4i", 0.3226, 0, 0.6549], ["Pt", "4i", 0.3339, 0, 0.3472], ["P", "4i", 0.4418, 0, 0.2064]], "relaxed_in": "r²SCAN", "starting_structure": "a guess, made by putting other elements into another crystal's structure, and relaxing or resizing it with learned potentials"}, "ground_state": {"method": "r²SCAN", "program": "dft", "energy_above_hull_meV_per_atom": 0, "magnetic_order": "none"}, "notes_on_the_results": {"notes": ["In 10²¹ V/m², Vzz comes out as −4.38 (asymmetry 0.46) at Pt1, −7.93 (asymmetry 0.97) at Pt2, +7.62 (asymmetry 0.81) at Pt3 and −8.26 (asymmetry 0.75) at Pt4. That isn't given as a value, since it's what is left of large parts that cancel, on which our codes have disagreed.", "At P, a coarser mesh of k-points may change the gradient by up to a quarter, or by 0.04 × 10²¹ V/m² where it is small.", "Where the asymmetry is near 1, Vzz's sign and axis say little."]}, "run_times": {"this_property": ["r²SCAN single point with electric field gradients, 2 runs (11 atoms): 16 s (540 k-points) and 21 s (1,120 k-points) on 16 vCPUs (AMD EPYC)."]}}